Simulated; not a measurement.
{"formula": "Sr2RuTaO6", "space_group": "C2/m", "property": "electric field gradients and quadrupole couplings", "method": {"name": "r²SCAN", "program": "dft", "known_error": "In our tests on 74 crystals, none a known magnet or with a U, 83 quadrupole couplings lay typically 10% from the measured ones, but small ones can be far off, and in four salts with nearly degenerate d orbitals Fe's Mössbauer splittings were mostly 1.6 to 3 times too large."}, "notes": ["The gradients are for atoms at rest. Vzz is the tensor's principal value of largest size. A coupling is the size of eQVzz/h, for the isotope's tabulated quadrupole moment Q (Stone, IAEA, INDC(NDS)-0833, 2021). A site's number counts its element's sites in the structure's order.", "Spin–orbit coupling is left out, which can move the gradients at and beside Ta. In our tests it moved some heavy elements' by next to nothing, and Bi's in Bi₂Se₃ by over half.", "The gradients are those of the magnetic state, whose order, uneven filling of the orbitals or slight distortion can give a site a gradient or an asymmetry that the structure's symmetry forbids. Where it makes a site's atoms differ, the largest is given. An NQR line leaves out the hyperfine field of that order, which would split it.", "The remaining notes are on the crystal's structure and ground state.", "Without a U, r²SCAN can turn an insulating oxide or halide with moments into a metal.", "The magnetic orders were compared without spin–orbit coupling, which is strong on Ru, and can change which is lowest.", "r²SCAN can give a metal moments that are too large, or that the real one lacks, and can choose the wrong order."], "caution": "Some of these results are doubtful; see the notes after them.", "structure": {"cell": {"a": 9.75, "b": 5.601, "c": 5.684, "beta": 125.83}, "sites": [["Sr", "4i", 0.252, 0, 0.7495], ["Ru", "2a", 0, 0, 0], ["Ta", "2d", 0, 0.5, 0.5], ["O", "4i", 0.2524, 0, 0.203], ["O", "8j", 0.0255, 0.2526, 0.2803]], "relaxed_in": "r²SCAN", "starting_structure": "a calculated one, made by putting other elements into a structure from the Materials Project or the Crystallography Open Database and relaxing it with the learned potential PET-OMat"}, "values": {"sites": {"Sr": {"Vzz_1e21_V_per_m2": -1.66, "asymmetry": 0.62, "isotope": "87Sr", "quadrupole_coupling_size_MHz": 12.2, "highest_NQR_line_MHz": 1.97}, "Ru": {"Vzz_1e21_V_per_m2": -8.78, "asymmetry": 0.4, "isotope": "101Ru", "quadrupole_coupling_size_MHz": 97.7, "highest_NQR_line_MHz": 28.4}, "Ta": {"Vzz_1e21_V_per_m2": -1.95, "asymmetry": 0.34, "isotope": "181Ta", "quadrupole_coupling_size_MHz": 149, "highest_NQR_line_MHz": 31.6}, "O1": {"Vzz_1e21_V_per_m2": 4.96, "asymmetry": 0.02, "Vzz_axis": "towards a neighbouring Ru", "isotope": "17O", "quadrupole_coupling_size_MHz": 3.07, "highest_NQR_line_MHz": 0.921}, "O2": {"Vzz_1e21_V_per_m2": 5.08, "asymmetry": 0.16, "Vzz_axis": "towards a neighbouring Ru", "isotope": "17O", "quadrupole_coupling_size_MHz": 3.14, "highest_NQR_line_MHz": 0.938}}}, "ground_state": {"method": "r²SCAN", "program": "dft", "energy_above_hull_meV_per_atom": 15, "magnetic_order": "ferromagnetic"}, "notes_on_the_results": {"notes": ["By Löwdin's projections, O1's p orbital along the axis of Vzz holds 1.57 electrons, and the two across it 1.70 each on average; O2's p orbital along the axis of Vzz holds 1.57 electrons, and the two across it 1.70 each on average. These counts move charge from anions to cations, so they compare only between sites with like neighbours, and to about 0.03 electron. In our tests an imbalance of under 0.2 electron followed the gradient poorly.", "At Sr, Ru and Ta, a coarser mesh of k-points may change the gradient by up to a quarter, or by 0.04 × 10²¹ V/m² where it is small."]}, "run_times": {"this_property": ["r²SCAN single point with electric field gradients, 2 runs (10 atoms, spin-polarised): 76 s (1,584 k-points) and 2.5 min (15×15×15 k-mesh) on 16 vCPUs (AMD EPYC).", "r²SCAN single point (10 atoms, 800 k-points, spin-polarised): 53 s on 16 vCPUs (AMD EPYC).", "Together these used 74 vCPU-minutes."]}}